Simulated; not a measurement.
{"property": "core-level binding energies and their shifts (XPS)", "surface": "dried amorphous SiO₂, with strained, exposed Si and 1.4 free OH per nm²", "species": "BF3 (boron trifluoride), adsorbed whole. Its B is bonded to 1 O of the surface. It accepts 1 hydrogen bond. Within the slab 1 Si–O bond formed.", "structure_from": "r²SCAN+rVV10 in our DFT code relaxed it, after a search with a learned potential. It's the lowest structure found in which the adsorbate stays whole, but the search also met a lower product of a reaction. In that functional it lies at -0.79 eV from the clean slab and the free adsorbate.", "series": ["Core levels after adsorption of the compounds MF3 on dried amorphous SiO₂, with strained, exposed Si and 1.4 free OH per nm², changing the central atom M", "Core levels after adsorption of BF3 on amorphous SiO₂, changing how the surface is ended"], "slab": "The slab was cut from a glass that the learned potential PET-MAD-S 1.6 quenched from the melt, and that r²SCAN+rVV10 relaxed to zero stress. Its lower part is held, and the cut bonds there are capped with H or OH. That potential chose which silanols to condense, and annealed the top, and r²SCAN+rVV10 then chose among several forms. Here its cell has 58 O, 29 Si, 8 H, B and 3 F in all, on 1.45 nm², which makes 0.69 of the added species per nm². This is one patch of 1.5 nm² of one glass, whose sites differ from each other and from other patches'. It has strained small rings, and hollows about 5 Å deep. Its two silanols are a vicinal pair, with no hydrogen bond. One top Si is strongly flattened, and may be unusually reactive. The clean face is metastable, as a rearranged form of a slab of 95 atoms lies about 2.4 eV lower in r²SCAN+rVV10.", "definition": "A binding energy is the energy that takes one electron out of that atom's core shell, with the other electrons relaxed and the nuclei held, as in the main line of an X-ray photoelectron spectrum (XPS). It counts from the clean face's vacuum level, with the substrate's own lines held where they are on the clean face, as spectra are aligned in practice. A measured spectrum counts from the sample's Fermi level, and so lies several eV lower, so it's the distances between the lines here, the substrate's included, that compare with one. A shift is this line less the other, so that a positive one is a higher binding energy. Its initial-state part is the change in the depth of the shell's Kohn–Sham level without a hole, and its final-state part is the rest, which is negative where the hole is better screened. Satellites, multiplets and vibrations are left out.", "method": "Plane-wave PAW DFT in VASP 6.6.1, in r²SCAN, HSE06 and PBEsol, all on that one structure, with a cutoff of 450 eV, real-space projectors, Gaussian smearing of 0.05 eV, the Γ point, and the Coulomb kernel cut off across the vacuum. The PAW files are O, Si_GW, H, B and F. Each energy is the difference of two self-consistent total energies, with and without the hole (ΔSCF). The hole is spherical and has no spin, and the rest of the core is frozen. The runs have no spin. The electron leaves the slab. Our own classical correction turns the thin slab, with a hole in every cell, into a thick solid with one hole. It treats the hole as a charge in a layered dielectric (after Komsa and Pasquarello, Phys. Rev. Lett. 110, 095505, 2013), whose permittivity is the slab's own answer to a field in r²SCAN. With a hole the bands' fillings are held, with few or no empty bands, so VASP's warnings of too few bands and of their order are expected. The energy is minimised until a step gains under 3 meV, or for at most 16 steps (twice, if those still gain over 30), in PBEsol from the ground state's orbitals, and then in each other functional from the last one's. That aims at the state which grows out of the ground state, though where the hole pulls an empty level down, electrons can drift into it. Charges are Bader's, from critic2, and count the hole's own. They're only a rough guide to a shift, since a hole makes its atom's basin swell, and the border between two atoms of one element moves easily. So a species' gain of Bader electrons overstates what the hole draws from the slab, most of all where its atom is bonded to the surface. A bond here is a distance within about 0.4 Å of the sum of two covalent radii.", "scale": "The calculation gives only differences, so each functional is made to match one measured line of each element, which no shift depends on: B 1s at 199.98 eV in BCl3 gas (as given by Beach, 1985); F 1s at 694.31 eV in HF gas (as given by Beach, 1985); O 1s at 539.9 eV in H2O gas (as given by Ozaki et al., 2016); Si 2p3/2 at 107.1 eV in SiH4 gas (our estimate from the 107.3 eV that Ozaki et al., 2016 give for Si 2p, which we take for the doublet's centre).", "known_errors": "Our lab check was on OH, water and small molecules on oxides, half of them on TiO₂. r²SCAN missed 14 measured shifts between two lines of one element in one sample by 0.30 eV on average, or 11% of their mean size (HSE06 by 0.31 eV and PBEsol by 0.29 eV), and by 1.1 at most, and had the right sign in 14 of the 14 of 0.2 eV or more. It missed 4 distances between lines of unlike elements by 0.34 eV on average, or 0.16% (HSE06 by 0.26 eV and PBEsol by 0.53 eV), and by 0.5 at most. That met our own marks. It had no case like this one, with such a species on this sort of substrate, so these values' errors may be larger. On the molecules by which we chose the PAW files, r²SCAN's shifts differed on average from those of all-electron PySCF, whose whole core relaxes, by 0.10 eV for B (3%; 5 molecules; 0.12 eV in the final-state part alone), 0.03 eV for F (3%; 8 molecules; 0.01 eV in the final-state part alone), 0.03 eV for O (2%; 8 molecules; 0.05 eV in the final-state part alone) and 0.18 eV for Si (7%; 6 molecules; 0.11 eV in the final-state part alone). In tests on a few insulators and semiconductors, a line moved by 0.03 eV on average and 0.16 at most with the holes twice as far apart, at the same coverage (21 holes, in PBEsol); by 0.03 eV on average and 0.10 at most with a thicker slab (9 holes, in PBEsol); by 0.01 eV on average and 0.08 at most with a finer k-mesh (15 holes, in PBEsol); by 0.03 eV on average and 0.13 at most with a cutoff of 600 eV and exact projectors (9 holes, in r²SCAN). Between our thin slabs of one compound, the distance of the substrate's own lines from each other varies by up to about 0.4 eV (0.7 in SrTiO₃). No shift of a surface species from a free molecule was checked against measurements, and such a one also has the error of the face's vacuum level. The lines are for this coverage, and include the field of the species in the other cells. In three PBEsol tests outside metals, a quarter of the coverage moved a line by 0.14 to 0.37 eV, or 14 to 27% of the species' change to the vacuum level. A line also depends on its structure: bonds 0.02 Å shorter moved one molecule's Hf 4f by 0.22 eV.", "substrate": {"about": "Its own lines are of a hole on one atom near the clean slab's middle, which is only 5 Å under its outermost atoms, moved by their initial-state shifts to the mean of that element's atoms there.", "binding_energy_eV": {"Si 2p3/2": {"r²SCAN": 108.81, "HSE06": 108.85, "PBEsol": 108.57}, "O 1s": {"r²SCAN": 538.17, "HSE06": 538.16, "PBEsol": 538.18}}, "standard_deviation_of_those_atoms'_levels_in_r²SCAN_eV": {"Si": 0.18, "O": 0.16}, "electronic_permittivity_in_the_slab's_middle_in_r²SCAN": 2.3, "change_of_the_vacuum_level_from_the_clean_face's_in_r²SCAN_eV": 0.84}, "lines": [{"line": "B 1s", "atom": "B1", "which_is": "B in BF3, bonded to 3 F, and to O of the surface", "atoms_like_it_with_itself": 1, "bond_lengths_ang": {"F": [1.37, 1.37, 1.38], "surface O": [1.58]}, "height_over_the_clean_face's_outermost_heavy_atom_ang": -0.1, "binding_energy_eV": {"r²SCAN": 199.63, "HSE06": 199.53, "PBEsol": 199.52}, "shifts": [{"from": "free BF3's B bonded to 3 F", "eV": {"r²SCAN": -3.28, "HSE06": -3.33, "PBEsol": -3.23}, "initial-state_part_in_r²SCAN_eV": -1.34, "final-state_part_in_r²SCAN_eV": -1.94}], "in_r²SCAN": {"bader_charge_without_and_with_the_hole_e": [2.46, 2.33], "species'_gain_of_bader_electrons_with_the_hole": 0.4, "correction_for_the_hole's_images_already_included_eV": 2.28}}, {"line": "F 1s", "atom": "F2", "which_is": "F in BF3, bonded to B", "atoms_like_it_with_itself": 3, "bond_lengths_ang": {"B": [1.37]}, "height_over_the_clean_face's_outermost_heavy_atom_ang": 0.4, "binding_energy_eV": {"r²SCAN": 691.3, "HSE06": 691.25, "PBEsol": 691.28}, "shifts": [{"from": "free BF3's F bonded to B", "eV": {"r²SCAN": -3.51, "HSE06": -3.56, "PBEsol": -3.5}, "initial-state_part_in_r²SCAN_eV": -2.13, "final-state_part_in_r²SCAN_eV": -1.38}], "in_r²SCAN": {"bader_charge_without_and_with_the_hole_e": [-0.84, -0.01], "species'_gain_of_bader_electrons_with_the_hole": 0.11, "range_of_the_like_atoms'_initial-state_shifts_from_this_one_eV": [-0.04, 0.16], "correction_for_the_hole's_images_already_included_eV": 2.32}}, {"line": "O 1s", "atom": "O3", "which_is": "surface O bonded to 2 Si, and to B of the species", "atoms_like_it_with_itself": 1, "bond_lengths_ang": {"Si": [1.69, 1.98], "species B": [1.58]}, "height_over_the_clean_face's_outermost_heavy_atom_ang": -1.4, "binding_energy_eV": {"r²SCAN": 538.13, "HSE06": 538.14, "PBEsol": 538.16}, "shifts": [{"from": "the substrate's own line", "eV": {"r²SCAN": -0.04, "HSE06": -0.01, "PBEsol": -0.01}, "initial-state_part_in_r²SCAN_eV": 0.27, "final-state_part_in_r²SCAN_eV": -0.31}], "in_r²SCAN": {"bader_charge_without_and_with_the_hole_e": [-1.6, -0.94], "correction_for_the_hole's_images_already_included_eV": 2.17}}, {"line": "Si 2p3/2", "atom": "Si4", "which_is": "surface Si bonded to 5 O", "atoms_like_it_with_itself": 1, "bond_lengths_ang": {"O": [1.64, 1.65, 1.69, 1.93, 1.98]}, "height_over_the_clean_face's_outermost_heavy_atom_ang": -2.0, "binding_energy_eV": {"r²SCAN": 109.77, "HSE06": 109.89, "PBEsol": 109.47}, "shifts": [{"from": "the substrate's own line", "eV": {"r²SCAN": 0.96, "HSE06": 1.04, "PBEsol": 0.9}, "initial-state_part_in_r²SCAN_eV": 1.17, "final-state_part_in_r²SCAN_eV": -0.21}], "in_r²SCAN": {"bader_charge_without_and_with_the_hole_e": [3.21, 3.28], "correction_for_the_hole's_images_already_included_eV": 2.1}}, {"line": "O 1s", "atom": "O5", "which_is": "surface O bonded to 3 Si", "atoms_like_it_with_itself": 1, "bond_lengths_ang": {"Si": [1.73, 1.74, 1.93]}, "height_over_the_clean_face's_outermost_heavy_atom_ang": -3.6, "binding_energy_eV": {"r²SCAN": 539.36, "HSE06": 539.38, "PBEsol": 539.28}, "shifts": [{"from": "the substrate's own line", "eV": {"r²SCAN": 1.2, "HSE06": 1.22, "PBEsol": 1.1}, "initial-state_part_in_r²SCAN_eV": 1.71, "final-state_part_in_r²SCAN_eV": -0.51}], "in_r²SCAN": {"bader_charge_without_and_with_the_hole_e": [-1.67, -0.99], "correction_for_the_hole's_images_already_included_eV": 2.03}}], "agreement_of_the_functionals": {"shifts_whose_sign_they_agree_on": 4, "shifts_whose_sign_they_disagree_on": 0, "other_shifts_within_0.1_eV_of_zero_in_one_or_more": 1, "their_mean_span": "0.09 eV, or 5% of the shifts' mean size"}, "clean_face's_top_atoms'_binding_energies_in_r²SCAN_eV": ["O bonded to H and Si, 0.3 Å deep: 538.64", "Si bonded to 4 O, 1.1 Å deep: 109.34", "O bonded to 2 Si, 1.6 Å deep: 537.91"], "structure": {"about": "In Å, with z along the outward normal. The atoms with lines are numbered, and the rest of the species and the slab's nearest atoms follow.", "cell_ang": [[12.048, 0.0, 0.0], [-0.184, 12.041, 0.0], [0.0, 0.0, 21.0]], "atoms": ["B1 0.00 0.00 0.00", "F2 1.13 0.61 0.48", "O3 -0.39 0.84 -1.29", "Si4 1.14 1.94 -1.89", "O5 0.08 2.16 -3.49", "F 0.22 -1.30 -0.41", "F -1.09 0.12 0.83", "O 2.11 0.62 -2.00", "O 0.51 3.11 -0.92", "O 2.34 3.01 -2.40", "Si -2.01 1.33 -1.45", "Si -0.86 0.81 -4.04", "Si -0.38 3.78 -3.94", "H -0.44 -3.09 -0.14", "O -2.15 1.13 -3.12", "O 2.27 2.38 -4.87", "O 0.07 -0.44 -3.67", "O 1.04 4.51 -4.14", "O -1.16 4.37 -2.71", "O -2.03 2.88 -0.89", "O -1.38 3.61 -5.18", "O -3.24 0.42 -0.90", "Si 2.41 3.64 -3.85", "O -1.05 0.69 -5.65", "O -0.68 -4.03 -0.17", "Si -0.82 4.01 -1.15", "Si 3.35 0.01 -2.89"]}, "run_times": ["the ground state of a slab in VASP, in PBEsol and then r²SCAN and then HSE06, with its answer to a field (99 atoms): 582 s on 16 vCPUs (Intel Xeon).", "a core hole of a slab in VASP, in PBEsol and then r²SCAN and then HSE06, 5 runs (99 atoms): 543 to 685 s each on 16 vCPUs (AMD EPYC, Intel Xeon)."]}